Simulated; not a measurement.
{"formula": "RbMg(CO3)F", "space_group": "P-62m", "property": "Raman spectrum", "method": {"name": "harmonic modes at Γ, from force constants, Born charges and Raman tensors by perturbation theory in r²SCAN, with Placzek's formula for a powder's areas at 532 nm and 300 K, off resonance", "program": "The DFT code, with our own scripts for the modes, their symmetries and their areas", "known_error": "In our tests on 40 insulators, half of 110 measured Raman lines were met within 1.4%, and nine in ten within 7%; the line of largest area was the one that is measured strongest in 8 of 10 crystals (whose spectra we took from memory), and no efficiency was set against a measured one."}, "notes": ["Strongest means of largest area. Widths aren't calculated, and a narrow line may stand taller.", "Only a few kinds of bond are examined in naming a mode's motion, so it may also stretch others.", "The remaining notes are on the crystal's structure and ground state.", "The gap in r²SCAN is typically 20 to 30% too narrow, by our tests."], "structure": {"cell": {"a": 9.017, "c": 3.934}, "sites": [["Rb", "3f", 0.3846, 0, 0], ["Mg", "3g", 0.7211, 0, 0.5], ["C", "1b", 0, 0, 0.5], ["C", "2d", "1/3", "2/3", 0.5], ["O", "3g", 0.1425, 0, 0.5], ["O", "6k", 0.2012, 0.6849, 0.5], ["F", "3f", 0.7233, 0, 0]], "relaxed_in": "r²SCAN", "starting_structure": "a measured one from the Crystallography Open Database"}, "values": {"lines_allowed_by_symmetry": 26, "strongest_line_cm-1": 141, "strongest_line_percent_of_area": 32, "strongest_line_efficiency_1e-9_per_cm_per_sr": 23, "total_efficiency_1e-9_per_cm_per_sr": 71, "lines": [{"frequency_cm-1": 78, "symmetry": "E″", "area_percent_of_strongest": 10, "kinetic_energy_and_motion": "Rb 85%"}, {"frequency_cm-1": 80, "symmetry": "A1′", "area_percent_of_strongest": "<1", "kinetic_energy_and_motion": "Rb 61%, O 37%"}, {"frequency_cm-1": 85, "symmetry": "E′", "area_percent_of_strongest": 4, "kinetic_energy_and_motion": "Rb 94%"}, {"frequency_cm-1": 87, "symmetry": "E″", "area_percent_of_strongest": 19, "kinetic_energy_and_motion": "O 55%, Mg 17%"}, {"frequency_cm-1": 96, "symmetry": "A1′", "area_percent_of_strongest": 1, "kinetic_energy_and_motion": "O 62%, Rb 37%; turns CO₃ groups"}, {"frequency_cm-1": 109, "symmetry": "E′", "area_percent_of_strongest": 2, "kinetic_energy_and_motion": "Rb 60%, O 16%, F 15%"}, {"frequency_cm-1": 136, "symmetry": "E′", "area_percent_of_strongest": "<1", "kinetic_energy_and_motion": "F 53%, O 27%"}, {"frequency_cm-1": 141, "symmetry": "E″", "area_percent_of_strongest": 100, "kinetic_energy_and_motion": "O 100%; turns CO₃ groups"}, {"frequency_cm-1": 197, "symmetry": "A1′", "area_percent_of_strongest": "<1", "kinetic_energy_and_motion": "F 90%"}, {"frequency_cm-1": 199, "symmetry": "E″", "area_percent_of_strongest": 39, "kinetic_energy_and_motion": "O 63%, Mg 25%; turns CO₃ groups"}, {"frequency_cm-1": 216, "symmetry": "E′", "area_percent_of_strongest": 4, "kinetic_energy_and_motion": "F 70%, O 20%"}, {"frequency_cm-1": 247, "symmetry": "E′", "area_percent_of_strongest": 3, "kinetic_energy_and_motion": "O 77%, C 19%; shifts CO₃ groups"}, {"frequency_cm-1": 254, "symmetry": "E′", "area_percent_of_strongest": 3, "kinetic_energy_and_motion": "F 46%, O 36%"}, {"frequency_cm-1": 260, "symmetry": "E″", "area_percent_of_strongest": 12, "kinetic_energy_and_motion": "O 71%, Mg 21%; turns CO₃ groups"}, {"frequency_cm-1": 338, "symmetry": "E′", "area_percent_of_strongest": 2, "kinetic_energy_and_motion": "Mg 77%, O 20%; stretches Mg–O"}, {"frequency_cm-1": 351, "symmetry": "E′", "area_percent_of_strongest": "<1", "kinetic_energy_and_motion": "Mg 74%, O 23%; stretches Mg–O"}, {"frequency_cm-1": 400, "symmetry": "A1′", "area_percent_of_strongest": "<1", "kinetic_energy_and_motion": "Mg 89%; stretches Mg–O"}, {"frequency_cm-1": 502, "symmetry": "E″", "area_percent_of_strongest": "<1", "kinetic_energy_and_motion": "F 66%, Mg 34%; stretches Mg–F"}, {"frequency_cm-1": 707, "symmetry": "E′", "area_percent_of_strongest": 4, "kinetic_energy_and_motion": "O 86%; bends CO₃ groups"}, {"frequency_cm-1": 712, "symmetry": "E′", "area_percent_of_strongest": 1, "kinetic_energy_and_motion": "O 87%; bends CO₃ groups"}, {"frequency_cm-1": 737, "symmetry": "E′", "area_percent_of_strongest": 4, "kinetic_energy_and_motion": "O 94%; bends CO₃ groups"}, {"frequency_cm-1": 1088, "symmetry": "A1′", "area_percent_of_strongest": 41, "kinetic_energy_and_motion": "O 100%; stretches C–O symmetrically"}, {"frequency_cm-1": 1164, "symmetry": "A1′", "area_percent_of_strongest": 54, "kinetic_energy_and_motion": "O 100%; stretches C–O symmetrically"}, {"frequency_cm-1": 1473, "symmetry": "E′", "area_percent_of_strongest": "<1", "kinetic_energy_and_motion": "C 72%, O 28%; stretches C–O antisymmetrically"}, {"frequency_cm-1": 1524, "symmetry": "E′", "area_percent_of_strongest": 1, "kinetic_energy_and_motion": "C 70%, O 29%; stretches C–O antisymmetrically"}, {"frequency_cm-1": 1550, "symmetry": "E′", "area_percent_of_strongest": 8, "kinetic_energy_and_motion": "C 71%, O 29%; stretches C–O antisymmetrically"}], "optical_modes_by_where_symmetry_allows_them": {"Raman": "6A1′ + 6E″", "infrared": "6A2″", "Raman and infrared": "14E′", "neither Raman nor infrared": "2A1″ + 6A2′"}, "mean_electronic_permittivity": 2.34}, "ground_state": {"method": "r²SCAN", "program": "dft", "energy_above_hull_meV_per_atom": 0, "magnetic_order": "none"}, "notes_on_the_results": {"notes": ["For the three strongest lines, the sites with at least 15% of the kinetic energy are: O2 (100%) in the E″ line at 141 cm⁻¹; O2 (100%) in the A1′ line at 1164 cm⁻¹; O1 (100%) in the A1′ line at 1088 cm⁻¹. An element's sites are numbered in the structure's order.", "Polar modes are given at their transverse frequencies, with only the Raman area that is scattered within about 15 cm⁻¹ of those. Their longitudinal and oblique waves scatter at other frequencies, up to 1582 cm⁻¹, and are left out of the lines, the total and the shares.", "A separate calculation of its harmonic spectrum, by frozen waves, found no imaginary mode at its own wavevectors."]}, "run_times": {"this_property": ["r²SCAN DFPT Γ-point phonons, permittivity and Born charges with their ground state (21 atoms, 54 k-points, further k-points of its own for the field's response): 49 s on 16 vCPUs (AMD EPYC).", "r²SCAN DFPT Raman tensors and χ⁽²⁾ with their ground state (21 atoms, 16 k-points, 54-point k-mesh for the density and further k-points of its own for the field's response): 52 s on 16 vCPUs (Intel Xeon).", "Together these used 27 vCPU-minutes."]}}